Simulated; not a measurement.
{"subject": "A step of wet etching: the Si–N bond of SiH₃–NHSiH₃, attacked in water by H₃PO₄, with 3 further water molecules", "context": "The cluster is a free molecule that stands for one site of hydrogen-rich nitride or polysilazane, with no lattice to hold it. The etchant is met in hot phosphoric acid. Clusters and etchants are crossed systematically, so this needn't be a workable etch, and one step's rate isn't a film's etch rate.", "cluster_smiles": "[SiH3][NH:2][SiH3:1]", "etchant_smiles": "[OH:3]P(O)(O)=O", "numbered_atoms": "1 is the centre, 2 leaves it, and 3 or an atom like it attacks. Protons on N, O, S and halogens are free to move, so the names are of the starting forms.", "total_charge": 0, "method": {"search": "A learned potential (OrbMol-v2), with a correction for the solvent that we fitted to DFT, searched at random for the complexes, intermediates and saddles, with protons passing directly or by way of the other molecules. It kept only paths on which the named etchant breaks the named bond, though a water may bind the centre too, and which leave the cluster's other bonds whole. So an attack by another of the molecules, on another bond or on a capping group may be faster. Most of that search ran on a quicker network that we taught to copy the potential, which then refined the lowest. All structures are closed shells, so no path by way of radicals, or of the solid's own electrons and holes, was searched.", "structures_and_vibrations": "B3LYP-D4 in PySCF, in a C-PCM continuum of water with SMD's radii (but at least 2 Å for metals), then converged the lowest candidates, followed each saddle downhill to both its ends by relaxations in short steps, and gave the vibrations, by differences of its forces. Its basis is def2-SVP on H to F, and def2-TZVP on heavier atoms without the main groups' f functions, with diffuse functions on N, chalcogens and halogens. Every structure, vibration and energy here is from DFT or beyond. ", "energies": "Final energies are single points by PySCF, in the def2-TZVPD basis with density fitting, in SMD's continuum of water at 25 °C, with SMD18's radii for Br and I and at least 2 Å for each metal. Elements past Kr have def2's scalar-relativistic core potentials, and there is no other relativity, no spin–orbit coupling and no counterpoise correction. The second continuum is C-PCM, with 1.2 times the van der Waals radii (1.32 Å for H, and at least 2.4 Å for metals) and no surface tensions. The values in a vacuum are on the same structures. There most ions with two or more negative charges don't bind their last electrons, which only the basis holds in. CCSD(T) is a composite estimate of its basis limit in a vacuum, with ωB97M-V's solvation energy added: Hartree–Fock in quadruple zeta, MP2's correlation extrapolated from triple and quadruple zeta (both by PySCF), and Psi4's DLPNO-CCSD(T) less its local MP2 in triple zeta, with its normal cut-offs, but for a tight one on pairs and looser ones on triples. The bases are jun-cc-pV(n+d)Z for H, B to F and Al to Cl, cc-pwCVnZ for the d block, and aug-cc-pwCVnZ less its highest diffuse shell for the heavier p block, with core potentials from Cu on. The d block's outer cores and the heavier p block's d shells are correlated, and other cores are frozen. On 14 small reactions of ours, the local approximation was 0.014 eV (0.6% of their mean size) from canonical CCSD(T) on average, and at most 0.04 eV (3%), and bound every complex a little too weakly.", "charges_and_bond_orders": "Charges, Wiberg's bond orders (both in intrinsic atomic orbitals) and frontier levels are ωB97M-V's in SMD. Atoms are numbered by their lines in that point's own structure, and angles are in degrees.", "free_energies": "A free energy adds to each method's energy the zero-point and thermal terms of a rigid rotor and harmonic oscillator, with Grimme's free-rotor entropy for soft modes, at 1 mol/L. Each state is the lowest arrangement that was found for it, with no symmetry number or entropy of conformers, so values are for one bond. Changes of conformer and of hydrogen bonds, the moves of protons away from an intermediate's centre or within the reactants' and products' complexes, and a metal's uptake of water are all taken to be fast.", "barriers_and_rates": "The barrier is the largest rise in free energy along the path, from the separate reactants, their complex, or any intermediate that is reached before that rise's top. B3LYP-D4, with estimated thermal terms, judges which minima off the path are so reached. But where such a minimum seemed deep enough to raise the barrier, and its way in lay within about 30 kJ/mol of that top, ωB97M-V at 25 °C settles it for all methods. Every method's barrier is along the path that is lowest by ωB97M-V, which needn't be its own lowest. Rates are Eyring's, with no tunnelling or recrossing. The continuum is that of pure water at 25 °C at every temperature, which is a rough stand-in for a hot or concentrated bath, and its own entropy is counted in the energy. Bringing molecules together costs a gas's entropy here, so a barrier from the separate reactants probably grows too fast with temperature, by roughly 15 kJ/mol in 100 K, and these rates give no reliable activation energy."}, "known_errors": "These calculations missed their check against measurements, in every method. On 31 measured rates of molecules in water, ωB97M-V's barriers are 13 kJ/mol (17%) off on average, which is over a hundredfold in rate. It orders 49 of 53 clearly different pairs of molecules' rates rightly, but its differences are about as far off as the measured ones are large. Against 19 etch rates of Si, Ge and their compounds, each taken as one site's barrier, it's 27 kJ/mol (30%) off, and orders only 16 of 21 clear pairs rightly, so it doesn't predict selectivities. Its 22 activation energies are 30 kJ/mol (51%) too low on average. No molecule tested an oxidation, fluoride's attack on Si, or any bond of Si or Ge but Si–O, and nothing tested HfO₂, ZrO₂, a low-k film or any III–V compound but AlN. For Si–N bonds, ωB97M-V's barriers are 38 kJ/mol (40%) too low on average against six etch rates of silicon nitride, and they wrongly make it faster than silica in dilute HF. In our own tests, three new searches in place of the one, with an earlier and less thorough way of following them up, moved 102 barriers by 4 kJ/mol (6%) on average, 13 of them by over 10, and by at most 26. Converging and vibrating the structures again in a triple-zeta basis on every atom moved 21 smaller cases' barriers by 1.2 kJ/mol (1.4%) on average, and by at most 4. The forces leave out the grid's response. Adding it, on a finer grid, moved 34 structures' free energies by 0.3 kJ/mol on average (0.4% of a typical barrier), and by at most 3.", "separate_reactants": {"about": "The zero of every level is the cluster alone at 1 mol/L, and the etchant together with its waters at 1 mol/L, each in the continuum.", "cluster": {"centre": "Si3", "centre's_charge": 0.95, "centre's_neighbours": [{"atoms": "Si3–N2", "group": "NH(Si), which leaves", "length_ang": 1.728, "bond_order": 0.82, "charge": -1.19, "hydrogen_bonds_accepted": 0}, {"atoms": "Si3–H8", "group": "H", "length_ang": 1.487, "bond_order": 0.91, "charge": -0.18, "angle_from_the_leaving_atom": 112}, {"atoms": "Si3–H9", "group": "H", "length_ang": 1.482, "bond_order": 0.94, "charge": -0.16, "angle_from_the_leaving_atom": 108}, {"atoms": "Si3–H10", "group": "H", "length_ang": 1.488, "bond_order": 0.91, "charge": -0.18, "angle_from_the_leaving_atom": 112}], "highest_filled_eV": -9.619, "lowest_empty_eV": 1.093}, "etchant_with_its_waters": {"molecules": "H₃PO₄ + 3 H₂O", "highest_filled_eV": -11.023, "imaginary_modes_counted_as_real_per_cm": ["14i"]}}, "mechanism": "associative: the centre takes a new group, and the bond breaks afterwards", "lowest_path_found": [{"point": "the reactants' complex", "molecules": "H₃PO₄ + Si₂H₇N + 3 H₂O", "free_energy_at_25_C_kJ_per_mol": {"ωB97M-V": 32.5, "PBE0-D3(BJ)": 25.0, "r²SCAN-D4": 24.6, "LC-ωPBE-D3(BJ)": 30.2, "ωB97M-V in C-PCM": 28.1}, "energy_without_thermal_terms_by_ωB97M-V_kJ_per_mol": -27.7, "centre": "Si3", "centre's_charge": 0.92, "centre's_neighbours": [{"atoms": "Si3–N2", "group": "NH(Si), which leaves", "length_ang": 1.76, "bond_order": 0.78, "charge": -1.16, "hydrogen_bonds_accepted": 1}, {"atoms": "Si3–H16", "group": "H", "length_ang": 1.479, "bond_order": 0.94, "charge": -0.15, "angle_from_the_leaving_atom": 107}, {"atoms": "Si3–H17", "group": "H", "length_ang": 1.48, "bond_order": 0.94, "charge": -0.15, "angle_from_the_leaving_atom": 108}, {"atoms": "Si3–H18", "group": "H", "length_ang": 1.485, "bond_order": 0.92, "charge": -0.16, "angle_from_the_leaving_atom": 112}]}, {"point": "held point 1", "what": "No clearly lower saddle was found for this part, in which Si3–O8 forms. So B3LYP-D4 held that bond at a series of lengths, and relaxed each structure from its neighbour, starting from an arrangement that the learned potential had searched for. This is that scan's highest point.", "scan's_lengths_ang": [1.89, 2.04, 2.2, 2.36, 2.52], "scan's_B3LYP-D4_energies_above_a_minimum_with_the_bond_whole_kJ_per_mol": [47.1, 46.4, 47.1, 46.9, 46.0], "free_energy_at_25_C_kJ_per_mol": {"ωB97M-V": 54.0, "PBE0-D3(BJ)": 53.1, "r²SCAN-D4": 52.7, "LC-ωPBE-D3(BJ)": 53.6, "ωB97M-V in C-PCM": 58.1}, "energy_without_thermal_terms_by_ωB97M-V_kJ_per_mol": -20.8, "centre": "Si3", "centre's_charge": 0.96, "centre's_neighbours": [{"atoms": "Si3–N2", "group": "NH₂(Si), which leaves", "length_ang": 1.902, "bond_order": 0.56, "charge": -0.93, "hydrogen_bonds_accepted": 0}, {"atoms": "Si3–O8", "group": "O(P)", "length_ang": 1.888, "bond_order": 0.37, "charge": -1.0, "hydrogen_bonds_accepted": 1, "angle_from_the_leaving_atom": 86}, {"atoms": "Si3–H16", "group": "H", "length_ang": 1.539, "bond_order": 0.79, "charge": -0.27, "angle_from_the_leaving_atom": 86}, {"atoms": "Si3–H17", "group": "H", "length_ang": 1.484, "bond_order": 0.91, "charge": -0.17, "angle_from_the_leaving_atom": 118}, {"atoms": "Si3–H18", "group": "H", "length_ang": 1.482, "bond_order": 0.91, "charge": -0.18, "angle_from_the_leaving_atom": 118}]}, {"point": "intermediate 1", "what": "an adduct", "molecules": "Si₂H₁₀PNO₄ + 3 H₂O", "free_energy_at_25_C_kJ_per_mol": {"ωB97M-V": -0.1, "PBE0-D3(BJ)": -1.9, "r²SCAN-D4": -2.2, "LC-ωPBE-D3(BJ)": -1.1, "ωB97M-V in C-PCM": 0.7}, "energy_without_thermal_terms_by_ωB97M-V_kJ_per_mol": -66.6, "centre": "Si3", "centre's_charge": 0.95, "centre's_neighbours": [{"atoms": "Si3–N2", "group": "NH₂(Si), which leaves", "length_ang": 2.175, "bond_order": 0.34, "charge": -0.95, "hydrogen_bonds_accepted": 0}, {"atoms": "Si3–O8", "group": "O(P)", "length_ang": 1.809, "bond_order": 0.49, "charge": -0.98, "hydrogen_bonds_accepted": 1, "angle_from_the_leaving_atom": 177}, {"atoms": "Si3–H16", "group": "H", "length_ang": 1.475, "bond_order": 0.92, "charge": -0.17, "angle_from_the_leaving_atom": 85}, {"atoms": "Si3–H17", "group": "H", "length_ang": 1.477, "bond_order": 0.91, "charge": -0.18, "angle_from_the_leaving_atom": 85}, {"atoms": "Si3–H18", "group": "H", "length_ang": 1.475, "bond_order": 0.91, "charge": -0.18, "angle_from_the_leaving_atom": 85}], "imaginary_modes_counted_as_real_per_cm": ["41i"]}, {"point": "saddle 1", "what": "Between the two ends of its descents, Si3–N2 breaks.", "unstable_mode_per_cm": "89i", "that_mode_mostly_changes": ["N2–Si3"], "free_energy_at_25_C_kJ_per_mol": {"ωB97M-V": 11.2, "PBE0-D3(BJ)": 12.8, "r²SCAN-D4": 10.5, "LC-ωPBE-D3(BJ)": 11.6, "ωB97M-V in C-PCM": 12.1}, "energy_without_thermal_terms_by_ωB97M-V_kJ_per_mol": -51.4, "centre": "Si3", "centre's_charge": 0.99, "centre's_neighbours": [{"atoms": "Si3–N2", "group": "NH₂(Si), which leaves", "length_ang": 3.006, "bond_order": 0.07, "charge": -1.02, "hydrogen_bonds_accepted": 0}, {"atoms": "Si3–O8", "group": "O(P)", "length_ang": 1.689, "bond_order": 0.65, "charge": -0.97, "hydrogen_bonds_accepted": 0, "angle_from_the_leaving_atom": 174}, {"atoms": "Si3–H16", "group": "H", "length_ang": 1.472, "bond_order": 0.92, "charge": -0.17, "angle_from_the_leaving_atom": 72}, {"atoms": "Si3–H17", "group": "H", "length_ang": 1.472, "bond_order": 0.92, "charge": -0.17, "angle_from_the_leaving_atom": 71}, {"atoms": "Si3–H18", "group": "H", "length_ang": 1.475, "bond_order": 0.94, "charge": -0.15, "angle_from_the_leaving_atom": 80}]}, {"point": "the products' complex", "molecules": "SiH₄PO₄⁻ + SiH₆N⁺ + 3 H₂O", "free_energy_at_25_C_kJ_per_mol": {"ωB97M-V": -24.6, "PBE0-D3(BJ)": -30.9, "r²SCAN-D4": -31.2, "LC-ωPBE-D3(BJ)": -28.5, "ωB97M-V in C-PCM": -24.1}, "energy_without_thermal_terms_by_ωB97M-V_kJ_per_mol": -87.9, "centre": "Si3", "centre's_charge": 1.02, "centre's_neighbours": [{"atoms": "Si3–N2", "group": "NH₃(Si), which leaves", "length_ang": 4.73, "bond_order": 0, "charge": -0.8, "hydrogen_bonds_accepted": 0}, {"atoms": "Si3–O8", "group": "O(P)", "length_ang": 1.664, "bond_order": 0.7, "charge": -0.99, "hydrogen_bonds_accepted": 0}, {"atoms": "Si3–H16", "group": "H", "length_ang": 1.481, "bond_order": 0.92, "charge": -0.17}, {"atoms": "Si3–H17", "group": "H", "length_ang": 1.479, "bond_order": 0.92, "charge": -0.18}, {"atoms": "Si3–H18", "group": "H", "length_ang": 1.478, "bond_order": 0.93, "charge": -0.16}]}], "barrier": {"at_25_C_kJ_per_mol": {"ωB97M-V": 54.0, "PBE0-D3(BJ)": 53.1, "r²SCAN-D4": 52.7, "LC-ωPBE-D3(BJ)": 53.6, "ωB97M-V in C-PCM": 58.1}, "range_over_the_methods_kJ_per_mol": 5.4, "that_range_as_percent_of_ωB97M-V's_barrier": 10, "by_ωB97M-V_it_runs": "from the separate reactants to held point 1", "its_parts_by_ωB97M-V_kJ_per_mol": {"energy_in_a_vacuum": -31.2, "the_continuum": 10.4, "zero_point_energy": 17.1, "thermal_enthalpy": -4.5, "minus_T_times_entropy": 62.2}, "the_same_rise_by_the_structures'_B3LYP-D4_kJ_per_mol": 58.9}, "rates": [{"celsius": 25, "barrier_by_ωB97M-V_kJ_per_mol": 54.0, "log10_of_the_rate_per_second_with_1_mol_per_L_of_etchant": {"ωB97M-V": 3.3, "PBE0-D3(BJ)": 3.5, "r²SCAN-D4": 3.6, "LC-ωPBE-D3(BJ)": 3.4, "ωB97M-V in C-PCM": 2.6}, "log10_of_the_dilute_rate_constant_from_the_separate_reactants_by_ωB97M-V_L_per_mol_s": 3.3}, {"celsius": 80, "barrier_by_ωB97M-V_kJ_per_mol": 65.2, "log10_of_the_rate_per_second_with_1_mol_per_L_of_etchant": {"ωB97M-V": 3.2, "PBE0-D3(BJ)": 3.4, "r²SCAN-D4": 3.4, "LC-ωPBE-D3(BJ)": 3.3, "ωB97M-V in C-PCM": 2.6}}, {"celsius": 160, "barrier_by_ωB97M-V_kJ_per_mol": 81.2, "log10_of_the_rate_per_second_with_1_mol_per_L_of_etchant": {"ωB97M-V": 3.2, "PBE0-D3(BJ)": 3.3, "r²SCAN-D4": 3.3, "LC-ωPBE-D3(BJ)": 3.2, "ωB97M-V in C-PCM": 2.7}}], "other_minima": [{"point": "intermediate 2", "what": "an adduct", "molecules": "H₂PO₄⁻ + Si₂H₁₀NO⁺ + 2 H₂O", "free_energy_at_25_C_kJ_per_mol": {"ωB97M-V": 29.4, "PBE0-D3(BJ)": 25.6, "r²SCAN-D4": 25.5, "LC-ωPBE-D3(BJ)": 26.2, "ωB97M-V in C-PCM": 28.7}, "energy_without_thermal_terms_by_ωB97M-V_kJ_per_mol": -41.7, "centre": "Si3", "centre's_charge": 0.92, "centre's_neighbours": [{"atoms": "Si3–N2", "group": "NH₂(Si), which leaves", "length_ang": 1.999, "bond_order": 0.46, "charge": -0.94, "hydrogen_bonds_accepted": 0}, {"atoms": "Si3–O9", "group": "OH₂", "length_ang": 1.975, "bond_order": 0.37, "charge": -0.72, "hydrogen_bonds_accepted": 0, "angle_from_the_leaving_atom": 176}, {"atoms": "Si3–H16", "group": "H", "length_ang": 1.471, "bond_order": 0.92, "charge": -0.16, "angle_from_the_leaving_atom": 90}, {"atoms": "Si3–H17", "group": "H", "length_ang": 1.474, "bond_order": 0.93, "charge": -0.16, "angle_from_the_leaving_atom": 93}, {"atoms": "Si3–H18", "group": "H", "length_ang": 1.475, "bond_order": 0.91, "charge": -0.17, "angle_from_the_leaving_atom": 91}]}], "ways_into_side_wells": [{"from": "the reactants' complex", "to": "intermediate 2", "point": "held point 2", "what": "No lower saddle was found for this part, in which Si3–O9 forms. In its place this is the structure relaxed with Si3–O9 held apart, from which DFT falls to the bonded side when it's let go.", "force_left_on_that_bond_eV_per_ang": 0.06, "free_energy_at_25_C_kJ_per_mol": {"ωB97M-V": 51.8, "PBE0-D3(BJ)": 48.5, "r²SCAN-D4": 49.3, "LC-ωPBE-D3(BJ)": 48.1, "ωB97M-V in C-PCM": 53.6}, "energy_without_thermal_terms_by_ωB97M-V_kJ_per_mol": -10.6, "centre": "Si3", "centre's_charge": 0.91, "centre's_neighbours": [{"atoms": "Si3–N2", "group": "NH₂(Si), which leaves", "length_ang": 1.843, "bond_order": 0.65, "charge": -0.96, "hydrogen_bonds_accepted": 0}, {"atoms": "Si3–O9", "group": "OH₂", "length_ang": 3.368, "bond_order": 0.03, "charge": -0.83, "hydrogen_bonds_accepted": 0, "angle_from_the_leaving_atom": 165}, {"atoms": "Si3–H16", "group": "H", "length_ang": 1.469, "bond_order": 0.95, "charge": -0.12, "angle_from_the_leaving_atom": 106}, {"atoms": "Si3–H17", "group": "H", "length_ang": 1.477, "bond_order": 0.94, "charge": -0.13, "angle_from_the_leaving_atom": 104}, {"atoms": "Si3–H18", "group": "H", "length_ang": 1.47, "bond_order": 0.95, "charge": -0.13, "angle_from_the_leaving_atom": 106}]}], "net_reaction": {"about": "That bond's reaction with the neutral reagent, between separate molecules in the continuum with no explicit water, each at 1 mol/L but for water, which is pure. Against eight measured equilibria, ωB97M-V's net reactions are 28 kJ/mol (109%) too favourable for the four in which HF replaces a borate's OH, and 6 (47%) off on average for the rest.", "smiles": "O=P(O)(O)O + [SiH3]N[SiH3] >> N[SiH3] + O=P(O)(O)O[SiH3]", "free_energy_at_25_C_kJ_per_mol": {"ωB97M-V": -27.4, "PBE0-D3(BJ)": -24.1, "r²SCAN-D4": -27.1, "LC-ωPBE-D3(BJ)": -25.8, "CCSD(T)": -27.9, "ωB97M-V in C-PCM": -30.6}, "energy_without_thermal_terms_by_ωB97M-V_kJ_per_mol": -29.9}, "other_saddles_or_held_points": {"about": "These are the structures' own B3LYP-D4 energies, with no thermal terms, above the reactants' complex. None is on the paths above.", "list": [{"between": ["intermediate 1", "an adduct"], "is_a_saddle": true, "energy_kJ_per_mol": 7.5, "changing_bonds_ang": ["O–H 1.18", "O–H 1.24"]}, {"between": ["the reactants' complex", "the products' complex"], "is_a_saddle": true, "energy_kJ_per_mol": 21.5, "changing_bonds_ang": ["N–Si 1.99", "Si–O 1.84"]}, {"between": ["the reactants' complex", "an adduct"], "is_a_saddle": true, "energy_kJ_per_mol": 35.8, "changing_bonds_ang": ["Si–O 3.11"]}]}, "starts_in_the_search": 11015, "doubts": ["Some of these results are doubtful; see the notes after them."], "series": ["Si–NHSiH₃, with NH₂ or H on the centre, in which what changes is the number of H groups on the centre", "SiH₃–NHSiH₃ with each etchant"], "structures_ang": {"the separate cluster": ["Si 0.939 0.065 -1.258", "N -0.004 0.612 0.083", "Si -0.938 -0.284 1.228", "H 2.367 0.458 -1.127", "H 0.448 0.623 -2.547", "H 0.842 -1.413 -1.302", "H -0.006 1.626 0.224", "H -2.368 0.123 1.211", "H -0.835 -1.718 0.870", "H -0.444 -0.092 2.618"], "the reactants' complex": ["Si 3.327 0.813 1.412", "N 3.119 -0.204 -0.009", "Si 2.713 -1.914 0.078", "O 1.147 1.031 -1.442", "P -0.308 0.682 -0.974", "O -0.328 1.065 0.553", "O -1.144 1.738 -1.778", "O -0.732 -0.727 -1.212", "O -3.301 -1.079 -0.399", "O -3.697 1.315 -1.678", "O -2.324 0.074 1.886", "H 4.690 0.681 1.985", "H 3.098 2.227 1.035", "H 2.327 0.371 2.409", "H 1.880 0.560 -0.922", "H 1.528 -2.038 0.955", "H 2.409 -2.388 -1.291", "H 3.822 -2.727 0.639", "H 3.846 -0.027 -0.713", "H -1.089 0.662 1.100", "H -2.157 1.601 -1.744", "H -3.725 -1.935 -0.563", "H -2.382 -1.138 -0.763", "H -3.733 0.442 -1.216", "H -4.145 1.939 -1.085", "H -2.049 -0.579 2.549", "H -2.795 -0.444 1.189"], "held point 1": ["Si 1.248 -2.182 -1.597", "N -0.298 -1.358 -1.079", "Si -1.009 -1.994 0.566", "O -0.857 2.168 1.911", "P -1.739 0.949 1.417", "O -2.850 0.714 2.369", "O -2.330 1.341 -0.005", "O -0.759 -0.231 1.195", "O 1.259 2.620 0.369", "O -0.244 1.535 -1.619", "O 1.990 0.132 1.020", "H 1.862 -2.762 -0.389", "H 2.094 -1.139 -2.207", "H 0.869 -3.222 -2.572", "H -1.013 -1.568 -1.791", "H -1.067 -3.377 -0.106", "H -2.471 -1.864 0.783", "H -0.062 -2.401 1.631", "H -0.255 1.924 -2.506", "H -0.186 -0.327 -1.126", "H -1.624 1.464 -0.708", "H 1.768 1.808 0.625", "H 1.848 3.381 0.486", "H 0.382 2.069 -1.076", "H -0.063 2.403 1.343", "H 2.468 -0.077 1.836", "H 1.040 -0.007 1.232"], "intermediate 1": ["Si -2.859 -3.609 0.733", "N -1.407 -2.884 1.469", "Si -0.438 -1.318 0.311", "O -0.692 2.078 -1.463", "P 0.021 0.740 -1.901", "O -0.851 -0.037 -2.813", "O 1.366 1.123 -2.625", "O 0.425 -0.007 -0.588", "O 3.109 2.585 -1.361", "O 0.248 3.364 0.607", "O 2.208 1.485 0.965", "H -2.474 -4.074 -0.616", "H -3.879 -2.541 0.661", "H -3.354 -4.743 1.547", "H -0.680 -3.587 1.648", "H 0.465 -1.206 1.471", "H -1.756 -0.651 0.342", "H -0.206 -2.377 -0.690", "H -0.402 3.407 1.326", "H -1.617 -2.472 2.386", "H 2.021 1.723 -2.131", "H 2.869 3.525 -1.367", "H 2.945 2.281 -0.437", "H 0.964 2.771 0.935", "H -0.322 2.567 -0.654", "H 2.631 1.062 1.726", "H 1.666 0.797 0.519"], "saddle 1": ["Si 0.161 -3.601 1.211", "N -1.157 -2.472 1.069", "Si -0.557 -0.700 -1.284", "O -1.107 2.656 -1.774", "P 0.010 1.980 -2.643", "O -0.077 2.396 -4.058", "O 1.407 2.334 -2.023", "O -0.173 0.421 -2.488", "O 2.170 1.468 0.285", "O -0.989 2.749 0.789", "O 0.126 0.452 1.873", "H 1.256 -2.926 1.949", "H 0.603 -3.946 -0.161", "H -0.174 -4.863 1.927", "H -1.557 -2.134 1.948", "H 0.718 -1.031 -0.628", "H -1.529 -0.031 -0.405", "H -1.134 -1.861 -1.987", "H -1.011 2.670 -0.754", "H -1.937 -2.770 0.479", "H 1.655 1.971 -1.101", "H 2.846 0.784 0.161", "H 1.486 1.055 0.863", "H -0.634 1.930 1.207", "H -0.398 3.460 1.082", "H -0.282 -0.401 1.636", "H 0.278 0.411 2.830"], "the products' complex": ["Si -0.297 1.020 -2.970", "N -1.019 1.811 -1.499", "Si 1.251 -2.183 -0.372", "O -2.329 -0.664 1.001", "P -0.846 -0.630 1.190", "O -0.119 0.637 0.792", "O -0.539 -0.998 2.703", "O -0.209 -1.841 0.350", "O -3.559 0.819 -0.891", "O 2.458 1.040 1.487", "O 2.011 -0.914 3.328", "H 1.143 1.335 -2.954", "H -0.989 1.595 -4.139", "H -0.568 -0.419 -2.804", "H -2.040 1.576 -1.395", "H 2.237 -2.571 0.663", "H 1.738 -1.001 -1.115", "H 0.997 -3.310 -1.293", "H 2.309 -0.207 2.699", "H -0.587 1.439 -0.604", "H 0.439 -0.989 2.959", "H -3.152 0.229 -0.201", "H -3.920 0.218 -1.560", "H 1.509 0.974 1.204", "H 2.548 1.920 1.881", "H 2.462 -1.721 3.035", "H -0.928 2.835 -1.493"], "intermediate 2": ["Si 0.633 2.290 -2.934", "N 0.928 1.692 -1.266", "Si -0.609 1.702 0.012", "O 0.043 -1.643 2.484", "P -1.290 -1.853 1.639", "O -1.913 -3.243 2.175", "O -0.975 -1.966 0.175", "O -2.288 -0.815 2.083", "O -2.059 1.608 1.349", "O 1.258 -1.178 -1.055", "O 2.330 -2.134 1.267", "H 1.923 2.393 -3.648", "H -0.261 1.306 -3.576", "H -0.015 3.613 -2.815", "H 1.711 2.193 -0.827", "H 0.200 0.973 1.000", "H -0.679 3.174 0.051", "H -1.456 1.000 -0.971", "H 0.911 -1.858 2.018", "H -1.400 -4.026 1.913", "H 0.391 -1.474 -0.659", "H -2.204 0.638 1.670", "H -2.928 1.960 1.088", "H 1.369 -1.697 -1.865", "H 1.214 0.689 -1.291", "H 2.128 -1.776 0.367", "H 3.038 -1.570 1.617"], "held point 2": ["Si -3.226 1.668 -0.098", "N -1.632 1.840 0.779", "Si -0.111 2.041 -0.242", "O 0.767 -1.769 1.954", "P -0.638 -1.451 1.283", "O -1.499 -2.809 1.424", "O -0.476 -1.095 -0.169", "O -1.346 -0.445 2.150", "O 2.675 1.532 -2.064", "O 1.752 -1.056 -1.607", "O 2.641 -2.722 0.366", "H -4.273 1.689 0.940", "H -3.320 2.819 -1.018", "H -3.151 0.384 -0.813", "H -1.515 0.958 1.389", "H 0.976 1.409 0.515", "H 0.064 3.503 -0.358", "H -0.423 1.433 -1.543", "H 1.476 -2.157 1.349", "H -1.185 -3.532 0.854", "H 0.887 -1.053 -1.107", "H 3.305 1.719 -1.352", "H 2.367 0.613 -1.889", "H 1.561 -1.493 -2.452", "H -1.692 2.619 1.452", "H 2.487 -2.153 -0.428", "H 3.527 -2.491 0.684"]}, "notes_on_the_results": {"doubts": ["The highest point of the climb is held point 1, and no saddle, so the barrier is only a rough one."]}, "run_times": ["search by a learned potential (OrbMol-v2) plus a model of solvation (27 atoms): 621 s on 32 vCPUs (Intel Xeon).", "convergence of saddles, with the descents to their ends, by B3LYP-D4 in C-PCM water, in PySCF, 7 runs (27 atoms): 683 to 1,660 s each on 8 vCPUs (AMD EPYC, Intel Xeon).", "relaxation of the lowest candidates by B3LYP-D4 in C-PCM water, in PySCF, 4 runs (27 atoms): 409 to 678 s each on 8 vCPUs (AMD EPYC, Intel Xeon).", "vibrations by B3LYP-D4 in C-PCM water, in PySCF, 11 runs (17 to 27 atoms): 212 to 1,282 s each on 16 vCPUs (AMD EPYC, Intel Xeon).", "def2-TZVPD single points in PySCF, in four functionals in SMD water, and in ωB97M-V also in C-PCM and a vacuum, 17 runs (7 to 27 atoms): 45 to 1,133 s each on 4 vCPUs (AMD EPYC, Intel Xeon).", "search by a learned potential (OrbMol-v2) plus a model of solvation, 4 runs (11 to 27 atoms): 86 to 707 s each on 16 vCPUs (AMD EPYC, Intel Xeon).", "relaxed scan of a bond by B3LYP-D4 in C-PCM water, in PySCF (27 atoms): 357 s on 8 vCPUs (AMD EPYC).", "search by a learned potential (OrbMol-v2) plus a model of solvation, 3 runs (7 to 10 atoms): 22 to 161 s each on 4 vCPUs (AMD EPYC).", "relaxation of the lowest candidates by B3LYP-D4 in C-PCM water, in PySCF, 6 runs (7 to 17 atoms): 19 to 276 s each on 4 vCPUs (AMD EPYC, Intel Xeon).", "vibrations by B3LYP-D4 in C-PCM water, in PySCF, 4 runs (7 to 11 atoms): 32 to 191 s each on 4 vCPUs (AMD EPYC, Intel Xeon)."]}